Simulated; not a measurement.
{"formula": "FeSiP3O11", "space_group": "R-3c", "property": "band gap and magnetic moments under pressure", "method": {"name": "r²SCAN+U (U = 2.5 eV on Fe), from cells of slightly less and more volume with the shape and atoms relaxed, at 0 K", "program": "dft", "known_error": "In our tests of r²SCAN on nine mostly stiff crystals without moments, the gap's dE/d ln V was on average 1.0 eV from the measured one and its dE/dP 7 meV per GPa, though a soft crystal's error per GPa can be many times that, and those tests say nothing of a magnet's slopes."}, "notes": ["The remaining notes are on the crystal's structure and ground state.", "In our tests on oxides, the gap in r²SCAN with a U missed measured ones by 0.5 eV on average, and was about as often too wide as too narrow.", "r²SCAN+U can choose the wrong magnetic order, or give one to a crystal that really has none."], "caution": "Some of these results are doubtful; see the notes after them.", "values": {"gap_slope_with_pressure_meV_per_GPa": 38.7, "gap_slope_with_log_volume_eV": -1.97, "least_direct_gap_slope_with_log_volume_eV": null, "log_moment_slope_with_log_volume": 0.0, "hydrostatic_bulk_modulus_GPa": 50.8}, "structure": {"cell": {"a": 8.326, "c": 39.23}, "sites": [["Fe", "12c", 0, 0, 0.158], ["Si", "12c", 0, 0, 0.0402], ["P", "36f", 0.0005, 0.2945, 0.2133], ["O", "6b", 0, 0, 0], ["O", "18e", 0.2101, 0, 0.25], ["O", "36f", 0.0434, 0.2016, 0.5534], ["O", "36f", 0.0771, 0.2199, 0.8719], ["O", "36f", 0.0898, 0.2256, 0.1887]], "relaxed_in": "r²SCAN+U (U = 2.5 eV on Fe)", "starting_structure": "a measured one from the Crystallography Open Database"}, "ground_state": {"method": "r²SCAN+U", "program": "dft", "energy_above_hull_meV_per_atom": 0, "band_gap_eV": 3.25, "magnetic_order": "antiferromagnetic"}, "notes_on_the_results": {"notes": ["With 2% less and more volume (steps of 0.02 in ln V), and the shape and atoms relaxed, in the same magnetic order, the pressure changes by +1.06 and −0.97 GPa, which is a bulk modulus of 50.8 GPa. Each 1% of volume changes a by 0.41% and c by 0.17%.", "The r²SCAN+U gap changes by +36 meV when squeezed and by −43 meV when stretched, so dE/d ln V is −1.97 eV and dE/dP is 38.7 meV per GPa.", "The least direct gap changes by +36 meV when squeezed and by −50 meV when stretched. Those make no single slope. The squeezed side alone gives a dE/d ln V of −1.79 eV and the stretched side −2.48, and neither counts as a result.", "The integral of the spin density's size, which is 0.31 μB per atom, changes by 0.00% when squeezed and by 0.00% when stretched, so d ln m/d ln V is 0.00."]}, "run_times": {"this_property": ["r²SCAN+U relaxation in a fixed cell, 5 runs (64 atoms, 49 k-points, spin-polarised): from 73 s (2 steps) to 2.4 min (6 steps) on 16 vCPUs (AMD EPYC), summing to 8.5 min.", "r²SCAN+U single point with band energies, 3 runs (64 atoms, 49 k-points, bands at 15 k-points, spin-polarised): 58 to 75 s each on 16 vCPUs (AMD EPYC), summing to 3.3 min.", "Together these used 3.1 vCPU-hours."]}}